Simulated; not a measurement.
{"formula": "Li3UN3", "space_group": "Pm-3m", "property": "orbital make-up of the electronic states", "method": {"name": "r²SCAN, with Löwdin's projections of the states", "program": "our DFT code", "known_error": "In our tests on 61 crystals, our DFT code and VASP agreed within 0.05 eV on a centre and 1 point on a share nine times in ten, but another choice of orbitals often changes a share by 10 to 60% of itself, and typically moves a centre by 0.1 eV, or by 0.3 for an early metal's d and 0.7 for a metal's p."}, "notes": ["Our DFT code projects the states on free atoms' orbitals, made orthogonal by Löwdin's method, and our own script averages over energy, so counts and shares are approximate.", "A shell's centre is the mean energy of the middle 80% of its filled states, over all its element's atoms, and its marks are the means around their 10% and 90% points. Its count includes its share of the bonds, so a formally empty shell has one too.", "What a shell has below the lowest energy that is counted, as in the 2s bands of N, O and F, is left out, so its count can be short.", "Energies are from the valence-band top, and states are counted down to −12 eV. A shell may have gaps between its marks, so its centre is a mean and needn't be a level. Weight in a distant band can pull a mark far out, and the centre too.", "In reality the 5f states of U are much changed by spin–orbit coupling and by correlation, which are left out, so their figures are only a rough guide.", "The shares of the highest filled and the lowest empty state are means over any states that are degenerate with them. Those within 0.3 eV can differ, since a flatter band nearby can outweigh that state.", "The rest of the states lies in shells that aren't named, such as most elements' outer s, or in no orbital, as between the atoms. At the lowest empty state it is so large that the named shells are a poor description. Most metals' empty p shells aren't projected on, so their neighbours' counts and shares take in part of that weight.", "The d shell of U is wide enough to take in part of the neighbours' states, so its weight in the filled states can be too high.", "The remaining notes are on the crystal's structure and ground state.", "In our tests against measurement, r²SCAN bound U₂N₃ too strongly, by 0.12 to 0.15 eV per atom, though it had UN's formation energy right.", "The ground state's two gaps alone don't show whether spin–orbit coupling has inverted the bands.", "With spin–orbit coupling a gap in r²SCAN is usually too narrow, unless the bands are inverted, so it needn't be nearer the real one than the gap without."], "caution": "The crystal's structure or ground state is in some doubt; see the notes after the results.", "values": {"filled_shells": {"U 6d": {"electrons_per_atom": 2.2, "centre_eV": -3.56, "lower_mark_eV": -5.5, "upper_mark_eV": -2.3}, "U 5f": {"electrons_per_atom": 2.7, "centre_eV": -1.76, "lower_mark_eV": -3.6, "upper_mark_eV": -0.6}, "N 2p": {"electrons_per_atom": 4.0, "centre_eV": -2.36, "lower_mark_eV": -3.9, "upper_mark_eV": -0.7}}, "shares_within_0.3_eV_of_the_valence_band_top_percent": {"N 2p": 93, "U 5f": 5, "the rest": 2}, "shares_within_0.3_eV_of_the_conduction_band_bottom_percent": {"U 5f": 61, "N 2p": 1, "the rest": 38}, "shares_of_the_highest_filled_state_percent": {"N 2p": 99, "the rest": 1}, "shares_of_the_lowest_empty_state_percent": {"U 5f": 56, "the rest": 44}}, "structure": {"cell": {"a": 4.359}, "sites": [["Li", "3c", 0, 0.5, 0.5], ["U", "1a", 0, 0, 0], ["N", "3d", 0.5, 0, 0]], "relaxed_in": "r²SCAN", "starting_structure": "a calculated one from the Open Quantum Materials Database"}, "ground_state": {"method": "r²SCAN", "program": "our DFT code", "energy_above_hull_meV_per_atom": 0, "magnetic_order": "none"}, "notes_on_the_results": {"notes": ["The remaining notes are on the crystal's structure and ground state.", "In r²SCAN, a gap as narrow as this crystal's is often half the real one, or less."]}, "run_times": {"this_property": ["Our DFT code, r²SCAN single point with density of states (7 atoms, 7×7×7 k-mesh, 13×13×13 k-mesh for the density of states): 9 s on 4 vCPUs (Intel Xeon)."]}}